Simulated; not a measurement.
{"material": "P4/nmm LaOCl(001) on I4₁/amd Mo₂N(001)", "what": "A dielectric film's permittivity, and the inverse capacitance of its ideal interface, calculated in r²SCAN+rVV10", "check_against_measurements": "The interface capacitance from this method failed its check against measurements, so it is only an ideal, abrupt interface's and shouldn't be taken for a real device's. On six measured capacitors it did worse than guessing, being about 60 m²/F too low for two of amorphous Al₂O₃, for which sapphire stood in, and from 7 too low to 9 too high for the others. The permittivities were far better than guessing, but also missed the bars that were set beforehand: the static one through a few crystals with soft modes, and the electronic one narrowly.", "cell": {"method": "Both lattices are from r²SCAN+rVV10 in VASP, and the electrode is strained to fit the film. This is the pair's smallest fit, whose faces needn't be those that would grow. The learned potential PET-MAD, with D3's dispersion, relaxed 32 placings and chose the endings and how the two lie. r²SCAN+rVV10 in our DFT code then relaxed the stack to 0.01 eV/Å, within any symmetry that it nearly had, and with the electrode's last 3 Å held where that potential left it. The DFT runs have no spin. It wasn't searched for unstable modes, and nothing tests whether the two would react.", "film": {"bulk_lattice_lengths_A": [4.099, 4.099, 6.889], "atoms": 30, "thickness_between_outer_atoms_A": 32.7, "plane_at_the_interface_before_relaxing": "1 Cl"}, "electrode": {"bulk_lattice_lengths_A": [4.255, 4.255, 7.913], "atoms": 18, "thickness_between_outer_atoms_A": 10.8, "plane_at_the_interface_before_relaxing": "2 Mo and 1 N", "strain_in_the_plane": "−3.7% and −3.7%"}, "shortest_distance_across": "2.63 Å, from the electrode's Mo to the film's Cl"}, "definitions": "The permittivity is along the film's normal. For a film of thickness t, 1/C per area is t/(ε ε₀) plus this one interface's inverse capacitance, and a capacitor's other interface adds its own. t counts from where the film would begin if all its atoms had the density of its middle, and each Å by which that plane is moved into the film adds 11.29/ε m²/F. A negative value only means that the film acts thinner than t. The added oxide thickness is the same quantity in Å of SiO₂. The electrode's imperfect screening is included. A small part of that, the Fermi level's rise within its bands, was worked out from its levels outside the program. Here t counts from 1.44 Å above the electrode's highest atom. Our DFT code's own output counts t from the input's dielectric_boundary, midway between the two sides, and lacks that small part, so it prints another value.", "with_relaxed_ions": {"method": "r²SCAN+rVV10, on 6×6 k-points with 0.15 eV of Gaussian smearing. A charged sheet over the film draws in 3×10¹² electrons per cm², and the values come from a straight line through the potential's change in the film. The ions relax in its field, at 0 K, with the film free along its normal and in shear but clamped in its plane. Constant forces cancel those that the first relaxation left.", "program": "Our DFT code (PAW, 500 eV)", "known_error": "The permittivity was a median of 4% from measurements at room temperature, on 39 crystals, but four of the five measured above 30 came out 18 to 110% too high. The inverse capacitance failed its check, and in trials on about 40 stacks a thicker film, a tighter relaxation or an electrode's finer k-mesh moved it by up to 0.8 m²/F, but for one that then fell into another structure.", "errors_from_the_lines_bend_and_any_leak_alone": {"permittivity": 0.03, "inverse_capacitance_m2_per_F": 0.05}, "static_permittivity": 10.5, "inverse_interface_capacitance_m2_per_F": -1.3, "added_oxide_thickness_A": -0.4}, "with_frozen_ions": {"method": "r²SCAN+rVV10, on 6×6 k-points with 0.15 eV of Gaussian smearing. A charged sheet over the film draws in 3×10¹² electrons per cm², and the values come from a straight line through the potential's change in the film. The ions are frozen.", "program": "Our DFT code (PAW, 500 eV)", "known_error": "The permittivity was 5% too high on average, against 36 measured crystals. This inverse capacitance wasn't compared with measurements. A k-mesh twice as fine moved it by up to 0.3 m²/F on ten electrodes. VASP repeated it within 0.5 on five of the six stacks that had a value in both codes.", "warnings": ["Some of these results are doubtful; see the notes after them."], "errors_from_the_lines_bend_and_any_leak_alone": {"permittivity": 0.003, "inverse_capacitance_m2_per_F": 0.04}, "electronic_permittivity": 3.95, "inverse_interface_capacitance_m2_per_F": -1.7, "added_oxide_thickness_A": -0.6, "notes_on_the_results": {"warnings": ["The gate stack's results may be far off because 0.5% of the carriers leaked into the film. Try fewer carriers or a smaller smearing width. If the film atoms closest to the channel are conducting, move dielectric_boundary past them."]}}, "bulk_crystal": {"method": "The dielectric response of the film's bulk crystal in r²SCAN+rVV10, along the film's normal, at 0 K and in a fixed cell", "program": "our DFT code", "known_error": "Against measurements, the electronic value was 5% too high on average (41 crystals). The static one was a median of 5% off (43), but up to 60% too high where a mode is soft, and over three times too high in rutile.", "pressure_at_this_lattice_GPa": 0.2, "static_permittivity": 10.5, "electronic_permittivity": 3.95}, "structure": {"about": "As relaxed above. The first 30 atoms are the film's.", "cell_in_the_plane_A": [[4.099, 0.0], [0.0, 4.099]], "symbols": "Cl La O O La Cl Cl La O O La Cl Cl La O O La Cl Cl La O O La Cl Cl La O O La Cl Mo N Mo Mo N Mo Mo N Mo Mo N Mo Mo N Mo Mo N Mo", "positions_A": "1.53 0.00 51.95; -0.51 2.05 50.55; -0.52 0.00 49.34; 1.53 2.05 49.34; 1.53 0.00 48.13; -0.52 2.05 46.79; 1.53 0.00 44.98; -0.52 2.05 43.65; -0.52 0.00 42.44; 1.53 2.05 42.44; 1.53 0.00 41.22; -0.52 2.05 39.89; 1.52 0.00 38.08; -0.53 2.05 36.75; -0.53 0.00 35.54; 1.52 2.05 35.54; 1.52 0.00 34.32; -0.53 2.05 32.99; 1.51 0.00 31.18; -0.54 2.05 29.85; -0.54 0.00 28.64; 1.51 2.05 28.64; 1.51 0.00 27.42; -0.54 2.05 26.09; 1.50 0.00 24.28; -0.55 2.05 22.95; -0.55 4.10 21.73; 1.50 2.05 21.74; 1.50 4.10 20.52; 3.55 2.05 19.23; 3.54 0.00 6.37; 3.54 2.05 6.00; 1.50 2.05 6.37; 1.49 4.10 8.14; 3.54 0.00 8.41; 3.54 2.05 8.27; 1.49 2.05 10.48; 1.49 0.00 10.30; 3.54 0.00 10.61; 3.54 2.05 12.33; 1.49 2.05 12.65; 1.49 0.00 12.45; 3.54 0.00 14.67; 3.54 2.05 14.47; 1.49 2.05 14.84; 1.49 0.00 16.50; 3.54 0.00 16.84; 3.54 2.05 16.60"}, "run_times": ["structure search with the learned potential PET-MAD and D3 (48 atoms): 99 s on 16 vCPUs (AMD EPYC).", "r²SCAN+rVV10 relaxation of the stack in our DFT code (48 atoms): 388 s on 16 vCPUs (AMD EPYC).", "r²SCAN+rVV10 gating of the stack with frozen ions in our DFT code (48 atoms): 257 s on 16 vCPUs (AMD EPYC).", "r²SCAN+rVV10 gating of the stack with relaxed ions in our DFT code (48 atoms): 1,088 s on 16 vCPUs (AMD EPYC).", "r²SCAN+rVV10 dielectric response of the bulk crystal in our DFT code (6 atoms): 34 s on 16 vCPUs (AMD EPYC)."]}